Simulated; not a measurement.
{"formula": "Sr2Pd3O8", "space_group": "R-3m", "property": "Bader charges", "method": {"name": "r²SCAN, with Bader's analysis of the density", "program": "our DFT code", "known_error": "In our tests on over 100 crystals, our DFT code's and VASP's mean charges of an element differed by 0.01 e in the median, and by about 0.3 e at most, in perchlorates, where our DFT code's match a calculation with all the electrons."}, "notes": ["Sites are numbered by element in the order of the structure's list, and are given only where an element's atoms differ by 0.05 e or more.", "A Bader charge is not an oxidation state: in a salt it's usually smaller, and in an alloy it also counts how the atoms share the space.", "Our own script averages the atoms' charges, and gives any maximum of the density on a bond between two like atoms of a non-metal or metalloid to those atoms."], "caution": "The crystal's structure or ground state is in some doubt; see the notes after the results.", "values": {"mean_charges_e": {"Sr": 1.63, "Pd": 1.48, "O": -0.96}, "charges_of_unlike_sites_e": {"O1": -0.8, "O2": -1.01}, "mean_basin_volumes_Å3": {"Sr": 17.7, "Pd": 11.8, "O": 13.9}}, "structure": {"cell": {"a": 6.221, "c": 16.266}, "sites": [["Sr", "6c", 0, 0, 0.3543], ["Pd", "9d", 0.5, 0, 0.5], ["O", "6c", 0, 0, 0.1065], ["O", "18h", 0.1481, 0.8519, 0.2323]], "relaxed_in": "r²SCAN", "starting_structure": "a calculated one, made by putting other elements into a structure from the Materials Project or the Crystallography Open Database and relaxing it with the learned potential PET-OMat"}, "ground_state": {"method": "r²SCAN", "program": "our DFT code", "energy_above_hull_meV_per_atom": 20, "magnetic_order": "none"}, "notes_on_the_results": {"notes": ["The remaining notes are on the crystal's structure and ground state.", "The crystal lies 20 meV per atom above another structure of this formula, one from Alexandria in space group C2/m.", "In our tests on compounds of Rh, Ir, Pd, Pt or Au with oxygen or a halogen, so narrow a gap in r²SCAN was typically 45 to 65% narrower than HSE06's, which may itself be too wide."]}, "run_times": {"this_property": ["Our DFT code, r²SCAN single point with Bader charges (13 atoms, 6×6×6 k-mesh): 15 s on 4 vCPUs (AMD EPYC)."]}}